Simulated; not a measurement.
{"formula": "CuNiF6", "space_group": "R-3", "property": "magnetocrystalline anisotropy and orbital moments", "method": {"name": "r²SCAN with spin–orbit coupling, by second variation with a local stand-in for r²SCAN's exchange–correlation kernel in the spins' response", "program": "dft", "known_error": "On insulators with first-row d³ or high-spin d⁵ ions in our tests, it missed the measured anisotropy by up to 0.35 meV per magnetic atom."}, "notes": ["These values belong to the calculated collinear order, which may well not be the real one, and another order would have others.", "The finest k-mesh has 3,456 points, with 61 empty bands and a smearing of 0.1 eV.", "In the calculated order, spins are opposed in all of the Cu–Ni pairs at 3.56 Å and in none of the Cu–Cu pairs at 4.89 Å. The real crystal's pattern can be another.", "The remaining notes are on the crystal's structure and ground state.", "r²SCAN+U can choose the wrong magnetic order, or give one to a crystal that really has none."], "caution": "Some of these results are doubtful; see the notes after them.", "structure": {"cell": {"a": 4.894, "c": 12.991}, "sites": [["Cu", "3a", 0, 0, 0], ["Ni", "3b", 0, 0, 0.5], ["F", "18f", -0.0011, 0.3725, 0.2499]], "relaxed_in": "r²SCAN+U (U = 2.4 eV on Ni)", "starting_structure": "a calculated one from the Materials Cloud three-dimensional crystals database, as copied in the data set Massive Atomic Diversity"}, "values": {"anisotropy_constant_MJ_per_m3": null}, "ground_state": {"method": "r²SCAN+U", "program": "dft", "energy_above_hull_meV_per_atom": 21, "magnetic_order": "ferrimagnetic", "kind_of_order_is_decided_in_this_method": false}, "notes_on_the_results": {"notes": ["None of the figures below is given as a value, since r²SCAN loses the gap that the crystal has in its ground state.", "Spin–orbit coupling is added to the collinear state by second variation. In r²SCAN the spin moments within atomic spheres are Cu 1.12, Ni −0.76, F 0.11 μB. This calculation leaves out the U, so its moments and gap differ from the ground state's. The net spin moment gives μ₀M = 0.13 T. The magnetic atoms are taken to be those of Cu and Ni.", "The easy axis comes out as c. Spins at right angles to it, along a, cost 0.0002 meV per magnetic atom more, so K = 0.0006 MJ/m³, to within about 0.0199 from the k-points and their smearing.", "Orbital moments within atomic spheres, in second variation, with the spins along c and then along a, and positive where parallel to the atom's spin: Cu 0.069 and 0.071; Ni 0.018 and 0.016 μB.", "The remaining notes are on the crystal's structure and ground state.", "The crystal has moments on Cu, which has no U, and in our tests on such compounds the gap in r²SCAN+U was typically a third of HSE06's."]}, "run_times": {"this_property": ["r²SCAN single point with force-theorem magnetic anisotropy (8 atoms, 100 k-points, spin-polarised): 23 s on 4 vCPUs (AMD EPYC).", "r²SCAN single point with force-theorem magnetic anisotropy, 2 runs (8 atoms, 432 k-points, spin-polarised): 22 s and 34 s (3,456-point k-mesh for the non-self-consistent bands) on 16 vCPUs (AMD EPYC).", "pymatgen, Ewald sums of magnetic dipoles: 1 s on 4 vCPUs (AMD EPYC).", "Together these used 17 vCPU-minutes."]}}